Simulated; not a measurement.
{"formula": "Fr2PbS2", "space_group": "P2_1/c", "property": "electric field gradients and quadrupole couplings", "method": {"name": "r²SCAN+rVV10", "program": "dft", "known_error": "In our tests on 74 crystals, 83 quadrupole couplings of various elements lay typically 10% from the measured ones, and within 25% four times in five, though small ones can be far off."}, "notes": ["The gradients are for atoms at rest. Vzz is the tensor's principal value of largest size. A coupling is the size of eQVzz/h, for the isotope's tabulated quadrupole moment Q (Stone, IAEA, INDC(NDS)-0833, 2021). A site's number counts its element's sites in the structure's order.", "Spin–orbit coupling is left out, which can move the gradients at and beside Pb. In our tests it moved some heavy elements' by next to nothing, and Bi's in Bi₂Se₃ by over half.", "We haven't compared a gradient at Fr1, Fr2 and Pb with measurement, so the known error doesn't cover it.", "The remaining notes are on the crystal's structure and ground state.", "Nearly all the compounds of Fr from which the hull is built are copies of like elements' compounds, so a missing competing phase is likelier than usual.", "The gap in r²SCAN+rVV10 is typically 20 to 30% too narrow, by our tests.", "With spin–orbit coupling a gap in r²SCAN+rVV10 is usually too narrow, so it needn't be nearer the real one than the gap without."], "caution": "Some of these results are doubtful; see the notes after them.", "structure": {"cell": {"a": 10.15, "b": 8.858, "c": 9.152, "beta": 107.07}, "sites": [["Fr", "4e", 0.062, 0.2148, 0.0343], ["Fr", "4e", 0.3203, 0.6459, 0.9685], ["Pb", "4e", 0.358, 0.1197, 0.8756], ["S", "4e", 0.1413, 0.5498, 0.252], ["S", "4e", 0.4299, 0.4717, 0.6713]], "relaxed_in": "r²SCAN+rVV10", "starting_structure": "a guess, made by putting other elements into another crystal's structure, with its cell estimated from like compounds, by learned potentials and a fit to DFT's volumes"}, "values": {"sites": {"Fr1": {"Vzz_1e21_V_per_m2": 12.9, "asymmetry": 0.96}, "Fr2": {"Vzz_1e21_V_per_m2": -21.1, "asymmetry": 0.76}, "Pb": {"Vzz_1e21_V_per_m2": 23.4, "asymmetry": 0.79}, "S1": {"Vzz_1e21_V_per_m2": 8.47, "asymmetry": 0.13, "Vzz_axis": "towards a neighbouring Pb", "isotope": "33S", "quadrupole_coupling_size_MHz": 14.2, "highest_NQR_line_MHz": 7.13}, "S2": {"Vzz_1e21_V_per_m2": -7.81, "asymmetry": 0.4, "Vzz_axis": "at 87° to its shortest bond (to Pb)", "isotope": "33S", "quadrupole_coupling_size_MHz": 13.1, "highest_NQR_line_MHz": 6.72}}}, "ground_state": {"method": "r²SCAN+rVV10", "program": "dft", "energy_above_hull_meV_per_atom": 0, "magnetic_order": "none"}, "notes_on_the_results": {"notes": ["By Löwdin's projections, S1's p orbital along the axis of Vzz holds 1.50 electrons, and the two across it 1.81 each on average; S2's p orbital along the axis of Vzz holds 1.82 electrons, and the two across it 1.53 each on average. These counts move charge from anions to cations, so they compare only between sites with like neighbours, and to about 0.03 electron. In our tests such counts followed large changes of a gradient, but not always those of about 10%.", "Where the asymmetry is near 1, Vzz's sign and axis say little.", "The remaining notes are on the crystal's structure and ground state.", "The crystal's relaxation moved far from the starting structure."]}, "run_times": {"this_property": ["r²SCAN+rVV10 single point with electric field gradients (20 atoms, 60 k-points): 41 s on 16 vCPUs (Intel Xeon).", "r²SCAN+rVV10 single point (20 atoms, 60 k-points): 64 s on 16 vCPUs (Intel Xeon).", "Together these used 28 vCPU-minutes."]}}